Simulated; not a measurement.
{"formula": "NaCu3V4O12", "space_group": "Im-3", "property": "magnetic ordering temperature, exchange couplings and magnons", "method": {"name": "r²SCAN linear response, with a classical Monte Carlo", "program": "The DFT code and UppASD 6.0.2"}, "notes": ["The spins are turned slightly, with all the electrons free to relax, and the energy is mapped on E = −Σ J e·e over pairs of unit vectors, so a positive J favours parallel spins.", "The Curie–Weiss temperature is much rougher than an ordering temperature, and can have the wrong sign where couplings compete.", "A coupling's neighbours are the number of such pairs that an atom of its first site has, on average.", "The remaining notes are on the crystal's structure and ground state.", "r²SCAN binds monovalent Cu in oxides too weakly against divalent Cu and the metal, by about 0.1 eV for each Cu atom in our test against measurement. So it makes Cu₂O unstable against CuO and Cu, though the real one is stable.", "Without a U, r²SCAN can turn an insulating oxide or halide with moments into a metal.", "r²SCAN can give a metal moments that are too large, or that the real one lacks, and can choose the wrong order."], "caution": "Some of these results are doubtful; see the notes after them.", "values": {"curie_temperature_K": 303, "mean_field_temperature_K": 370, "curie_weiss_temperature_K": 370, "model_keeps_the_order": true, "magnon_bandwidth_meV": 505, "mean_spins_by_hirshfeld_partitioning_μB": {"V": 0.6}, "chief_couplings": [{"pair": "V–V", "distance_Å": 3.61, "neighbours": 6, "J_meV": 11.6}, {"pair": "V–V", "distance_Å": 5.11, "neighbours": 12, "J_meV": 1.3}, {"pair": "V–V", "distance_Å": 6.25, "neighbours": 6, "J_meV": -0.47}, {"pair": "V–V", "distance_Å": 6.25, "neighbours": 2, "J_meV": -0.31}, {"pair": "V–V", "distance_Å": 7.22, "neighbours": 6, "J_meV": 0.46}, {"pair": "V–V", "distance_Å": 8.07, "neighbours": 24, "J_meV": 0.4}]}, "structure": {"cell": {"a": 7.222}, "sites": [["Na", "2a", 0, 0, 0], ["Cu", "6b", 0, 0.5, 0.5], ["V", "8c", 0.25, 0.25, 0.25], ["O", "24g", 0, 0.186, 0.3028]], "relaxed_in": "r²SCAN", "starting_structure": "a calculated one from the Materials Cloud three-dimensional crystals database, as copied in the data set Massive Atomic Diversity"}, "ground_state": {"method": "r²SCAN", "program": "dft", "energy_above_hull_meV_per_atom": 33, "magnetic_order": "ferrimagnetic"}, "notes_on_the_results": {"notes": ["An oxide or a halide without a gap is often a false metal, whose couplings can be far from the real crystal's.", "In this calculation it is a metal. The moment on Cu (0.47 μB) counts as induced, and not as a spin. Induced moments are by Hirshfeld's partitioning. The spins of V are given the atoms' own moments, by Hirshfeld's partitioning, since the DFT code's figure for the moment that turns with each is much smaller, or of the other sign. The magnons depend on that choice, and are rough.", "All of one atom's couplings add up to: V +95.6 meV. The model fades them out between 12 and 24 Å, and each sum is of the faded ones, though the chief couplings are given whole.", "In the model this order is stable against every small turn, so no spiral, canting or other order lies lower.", "Moments this small change their size as they turn, which the model leaves out, so the temperatures may be wrong by a factor of two or more.", "The magnons are from linear spin-wave theory without anisotropy, and no stiffness is given for the long waves, since it would rest on the net moment, and these spins don't add up to the crystal's. The higher magnons would be broadened by the electrons' spin flips. The model holds these small moments at a fixed size, so its magnons may be far off.", "The response is on a k-mesh of 512 points, with a smearing of 0.1 eV.", "A metal's distant couplings converge slowly. In our test on 142 metals of up to 16 atoms, by the force theorem, a k-mesh 1.5 times as fine, with the couplings faded out by 36 Å, changed the mean-field temperature by a median 1%. It changed those stiffnesses and magnon speeds that we would give as values by a median 3%, and one in ten by over 14%, and it reversed the order's stability against small turns in 9 of the metals."]}, "run_times": {"this_property": ["r²SCAN single point (20 atoms, 5×5×5 k-mesh, spin-polarised, light settings): 10 s on 4 vCPUs (AMD EPYC).", "r²SCAN single point with exchange couplings (20 atoms, 8×8×8 k-mesh, spin-polarised): 13 min on 8 vCPUs (Intel Xeon).", "UppASD, classical Heisenberg Monte Carlo temperature scan with the model's ground state and spin waves (4 spins and 2,472 couplings per cell, supercells of some thousands of spins): 6.2 min on 2 vCPUs (AMD EPYC).", "Together these used 2.0 vCPU-hours."]}}